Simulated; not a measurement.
{"formula": "AgCd2GaO4", "space_group": "I-42m", "property": "optical response and colour of a metal", "method": {"name": "r²SCAN", "program": "dft", "known_error": "In our tests on 21 metals, its reflectance near 633 nm missed the measured one by 4 percentage points in the median, but by 19 to 28 in copper, TiN and AuAl₂, and in an earlier test by 38 in VN."}, "notes": ["The spectrum is that of independent particles, without local fields or spin–orbit coupling. The free electrons' damping isn't calculated, but taken as 0.1 eV. The transitions between bands are smeared by 0.1 eV, and their lifetimes, which would smooth peaks and dips, are left out.", "A reflectance is a flat surface's at normal incidence, and the colour is that of its mirror reflection in daylight. They and ε are means over polarisations. The film is free-standing and has that mean ε, and the sunlight is AM1.5G. The sphere is far smaller than the wavelength, and a value for a range is a mean over photon energy.", "The remaining notes are on the crystal's structure and ground state.", "r²SCAN puts Cu's and Ag's filled d levels too high, so such a compound's gap is typically 0.8 to 1.5 eV too narrow, and can close."], "caution": "Some of these results are doubtful; see the notes after them.", "values": {"unscreened_plasma_energy_of_free_electrons_eV": null, "polarisation_of_plasmon_and_onset": "none, as they are those of the mean ε", "lowest_plasmon_eV": null, "interband_onset_eV": 0.31, "reflectance_percent": {"450 nm": 13, "550 nm": 14, "633 nm": 14, "650 nm": 15}, "permittivity_at_633_nm": {"ε1": 4.4, "ε2": 1.7}, "interband_ε2": {"0.5 eV": 1.4, "0.75 eV": 1.9, "1 eV": 2.0, "1.25 eV": 1.9, "1.5 eV": 1.7, "2 eV": 1.7, "3 eV": 1.6, "5 eV": 1.9}, "colour_CIELAB": {"L*": 44, "a*": 0, "b*": 2, "C*": 2}, "sunlight_absorbed_by_an_opaque_piece_percent": 85, "daylight_through_a_10_nm_film_percent": 81, "width_of_hyperbolic_range_eV": 0.0, "absorption_of_a_small_sphere_in_water_um2_per_um3": {"400 to 700 nm": 7.0, "700 to 1350 nm": 3.6}, "mean_interband_ε2_from_800_to_2500_nm": 1.8}, "structure": {"cell": {"a": 5.182, "c": 8.828}, "sites": [["Ag", "2a", 0, 0, 0], ["Cd", "4d", 0, 0.5, 0.25], ["Ga", "2b", 0, 0, 0.5], ["O", "8i", 0.2083, 0.2083, 0.382]], "relaxed_in": "r²SCAN", "starting_structure": "a calculated one, made by putting other elements into a structure from the Materials Project or the Crystallography Open Database and relaxing it with the learned potential PET-OMat"}, "ground_state": {"method": "r²SCAN", "program": "dft", "energy_above_hull_meV_per_atom": 80, "magnetic_order": "none"}, "notes_on_the_results": {"notes": ["In this method it is a semimetal, whose few free carriers depend on how the Fermi level is smeared. Their plasma energy comes out about 0.2 eV, which is too rough to count as a value, and the plasmon gets none either.", "Up to 8 eV, the mean ε₂ of the transitions between bands has local peaks of 2.0 at 0.9 eV and 2.9 at 7.1 eV. It first reaches 1 at 0.31 eV.", "The absorption of a small sphere of it in water has no strong, clear peak between 0.5 and 5 eV, but rises to 18 μm² per μm³ by 5 eV. The sphere's plasmon needs ε₁ near −3.5 and a small ε₂."]}, "run_times": {"this_property": ["r²SCAN single point with independent-particle optics (8 atoms, 600 k-points, 37 empty bands): 20 min on 4 vCPUs (AMD EPYC)."]}}